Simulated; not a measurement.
{"formula": "ScAu2Al2", "space_group": "I4/mmm", "property": "plasma frequency and Fermi velocity", "method": {"name": "r²SCAN", "program": "The DFT code and BoltzTraP2 26.3.1", "known_error": "In our tests on 28 metals, its plasma frequencies missed the measured ones by 13% in the median and were mostly too high, most of all in the magnets Fe and FeSn, at 1.7 and 2.6 times the measured."}, "notes": ["BoltzTraP2 interpolated the bands from 525 irreducible k-points. The sums over the Fermi surface are at 300 K, without spin–orbit coupling. The plasma frequency is Drude's, unscreened. All electrons are taken to have one mean free path λ, which isn't calculated. Correlations that make electrons heavier are left out."], "values": {"plasma_frequency_eV": 5.76, "rms_fermi_velocity_1e5_m_per_s": 6.41, "resistivity_times_mean_free_path_1e-16_ohm_m2": 10.4, "lowest_plasma_frequency_eV": 4.66, "highest_plasma_frequency_eV": 6.24, "resistivity_times_mean_free_path_along_best_axis_1e-16_ohm_m2": 9.1, "resistivity_times_mean_free_path_along_worst_axis_1e-16_ohm_m2": 14.5}, "structure": {"cell": {"a": 3.924, "c": 11.981}, "sites": [["Sc", "2a", 0, 0, 0], ["Au", "4e", 0, 0, 0.3883], ["Al", "4d", 0, 0.5, 0.25]], "relaxed_in": "r²SCAN", "starting_structure": "a calculated one from the Alexandria database"}, "ground_state": {"method": "r²SCAN", "program": "dft", "energy_above_hull_meV_per_atom": 80, "magnetic_order": "none"}, "notes_on_the_results": {"notes": ["The plasma frequency is 6.24 eV in the ab plane and 4.66 along c, with a root mean square of 5.76. On their own k-mesh, these sums have 0.57 states per eV and atom at the Fermi level.", "The resistivity times λ is 9.10 × 10⁻¹⁶ Ω m² in the ab plane and 14.5 along c, with a harmonic mean of 10.4."]}, "run_times": {"this_property": ["r²SCAN single point with band energies, 4 runs (5 atoms, 512 k-points): from 10 s (bands at 87 k-points) to 30 s (bands at 320 k-points) on 4 vCPUs (Intel Xeon), summing to 67 s.", "r²SCAN single point with band energies (5 atoms, 512 k-points, bands at 525 k-points): 10 s on 16 vCPUs (Intel Xeon).", "BoltzTraP2, band interpolation and Boltzmann transport, 3 runs (5 atoms, 5 bands): from 12 s (87 irreducible k-points) to 15 s (525 irreducible k-points) on 4 vCPUs (AMD EPYC), summing to 42 s.", "Together these used 9.9 vCPU-minutes."]}}